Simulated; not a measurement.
{"formula": "C4H8BF4N5", "space_group": "P-1", "property": "relaxed structure and formation energy", "method": {"name": "r²SCAN+rVV10", "program": "dft", "known_error": "On molecular and organic crystals with hydrogen in our tests, none with a Hubbard U, it put 14 formation energies 0.1 eV per atom below their measured enthalpies, and made volumes 5% too small, on average. Its competing phases and elements may have used any of our builds. Put on one zero, their energies agreed within 0.13 meV per atom in nine of ten, but about one magnetic run in fifty ended in another state."}, "notes": ["The hull is built from a list of measured and predicted phases of these elements, in the same method. Most of those were relaxed by a learned potential and then loosely by DFT, which in a few left the potential's cell as it was.", "The formation energy leaves out zero-point energy, which matters with so much hydrogen, and in our tests those of compounds rich in N–H bonds lay 0.06 to 0.19 eV per atom below their measured enthalpies.", "The cohesive energy is relative to free atoms, and not to free molecules.", "An organic compound can lie far above the hull and still keep, since its bonds change only over high barriers.", "The groups are judged by their atoms' distances, and leave out bonds to metals.", "A label such as C1 counts that element's sites, in the structure's order.", "The formation energy is relative to graphite, H₂ molecules, α-rhombohedral B, N₂ molecules and F₂ molecules.", "Our list of phases has no other structure of this formula, so none was compared.", "In a crystal of molecules, the gap in r²SCAN+rVV10 was typically 35 to 45% narrower than by G₀W₀ in our tests."], "values": {"formation_energy_eV_per_atom": -0.914, "energy_above_hull_meV_per_atom": 63, "cohesive_energy_eV_per_atom": 4.7, "band_gap_eV": 4.22, "gap_is_direct": false, "least_direct_gap_eV": 4.26, "density_g_per_cm3": 1.76, "volume_Å3_per_atom": 9.14, "magnetic_order": "none", "covalent_groups_of_non_metals_per_formula_unit": {"C4H8N5": 1, "BF4": 1}, "dimensions_of_bonding": 0, "is_polar": false, "nearest_neighbours_Å": {"H–N": 1.01, "C–H": 1.09, "C–N": 1.3, "B–F": 1.39}, "neighbours": {"C1 and C4": "3 N at 1.32 to 1.37 Å", "C2": "2 N at 1.30 and 1.35 Å and 1 C at 1.48 Å", "C3": "3 H at 1.09 Å and 1 C at 1.48 Å", "H1, H4 and H5": "1 C at 1.09 Å", "H2": "1 N at 1.02 Å, facing 1 F at 1.74 Å (N–H···F 171°)", "H3, H6 and H7": "1 N at 1.01 Å, facing 1 F at 1.84 to 1.97 Å (N–H···F 152 to 171°)", "H8": "1 N at 1.02 Å, facing 1 N at 1.96 Å (N–H···N 179°)", "B": "4 F (1 at 1.39, 1 at 1.40 and 2 at 1.41 Å)", "N1": "1 H at 1.02 Å and 2 C at 1.35 and 1.37 Å (C–N–C 120°)", "N2 and N4": "2 C at 1.30 to 1.37 Å (116° apart)", "N3 and N5": "2 H at 1.01 to 1.02 Å (119 to 120° apart) and 1 C at 1.32 Å", "F1, F2, F3 and F4": "1 B at 1.39 to 1.41 Å"}, "lowest_mixture_of_other_formulas": [{"formula": "NH4F", "space_group": "P-43m", "share_of_atoms": 0.364, "formation_energy_eV_per_atom": -0.962, "structure_is_from": "our own calculations"}, {"formula": "BNH3F3", "space_group": "Pbca", "share_of_atoms": 0.323, "formation_energy_eV_per_atom": -1.88, "structure_is_from": "the Materials Project"}, {"formula": "C", "share_of_atoms": 0.182}, {"formula": "N2", "space_group": "P4_2/mnm", "share_of_atoms": 0.121, "formation_energy_eV_per_atom": -0.047, "structure_is_from": "the Materials Project"}, {"formula": "BN", "space_group": "P6_3/mmc", "share_of_atoms": 0.01, "formation_energy_eV_per_atom": -1.409, "structure_is_from": "the Materials Project"}], "energy_above_that_mixture_meV_per_atom": 63}, "measured": ["Measured at 296 K: a = 6.998 Å, b = 8.289 Å, c = 8.535 Å, α = 63.93°, β = 83.21° and γ = 85.06° (Gomathi and Muthiah, Acta Crystallographica E, 2011; COD 2232050). The relaxed volume is 8.9% smaller. In the measured cell, the relaxed fractional coordinates put the farthest atom 0.39 Å from its measured place. One B atom's 4 nearest F in the measured crystal lie at a mean of 1.36 Å, and in the relaxed one the same atoms lie at a mean of 1.40 Å. Either the calculation or the measurement may be at fault, since published coordinates are often much less sure than the cell.", "Measured: volume 10.03 Å³/atom (296 K, diffraction)."], "structure": {"cell": {"a": 6.703, "b": 8.257, "c": 8.269, "alpha": 62.7, "beta": 84.5, "gamma": 81.68}, "sites": [["C", "2i", 0.0175, 0.282, 0.4325], ["C", "2i", 0.1316, 0.8325, 0.7356], ["C", "2i", 0.1213, 0.8619, 0.8998], ["C", "2i", 0.2677, 0.8566, 0.4638], ["H", "2i", -0.0349, 0.8912, 0.9375], ["H", "2i", 0.12, 0.3081, 0.1768], ["H", "2i", 0.1723, 0.3759, 0.5618], ["H", "2i", 0.1863, 0.7374, 1.0137], ["H", "2i", 0.2068, 0.9737, 0.8755], ["H", "2i", 0.2765, 0.4089, 0.349], ["H", "2i", 0.4198, 0.8923, 0.2278], ["H", "2i", 0.5213, 0.9814, 0.3552], ["B", "2i", 0.3536, 0.3681, 0.8705], ["N", "2i", 0.0138, 0.2572, 0.2798], ["N", "2i", 0.124, 0.7749, 0.4371], ["N", "2i", 0.1676, 0.3607, 0.4473], ["N", "2i", 0.2735, 0.8918, 0.6103], ["N", "2i", 0.4135, 0.9146, 0.3389], ["F", "2i", 0.1802, 0.366, 0.7884], ["F", "2i", 0.2919, 0.4253, 1.0064], ["F", "2i", 0.4552, 0.1911, 0.9506], ["F", "2i", 0.5235, 0.5099, 0.2606]], "relaxed_in": "r²SCAN+rVV10", "before_relaxation": {"source": "a measured one from the Crystallography Open Database", "space_group": "P-1", "cell": {"a": 6.998, "b": 8.289, "c": 8.535, "alpha": 63.93, "beta": 83.21, "gamma": 85.06}, "sites": [["C", "2i", 0.0241, 0.2772, 0.4261], ["C", "2i", 0.137, 0.8266, 0.7373], ["C", "2i", 0.1369, 0.8479, 0.9013], ["C", "2i", 0.257, 0.8633, 0.466], ["H", "2i", 0.0077, 0.8733, 0.9387], ["H", "2i", 0.1023, 0.2984, 0.1916], ["H", "2i", 0.183, 0.3699, 0.5308], ["H", "2i", 0.1863, 0.7389, 0.9908], ["H", "2i", 0.2166, 0.9453, 0.8804], ["H", "2i", 0.2599, 0.3985, 0.3505], ["H", "2i", 0.3938, 0.9146, 0.245], ["H", "2i", 0.4925, 0.9748, 0.3544], ["B", "2i", 0.3547, 0.3604, 0.8634], ["N", "2i", 0.0137, 0.2576, 0.2766], ["N", "2i", 0.1106, 0.7859, 0.4413], ["N", "2i", 0.1729, 0.3579, 0.4371], ["N", "2i", 0.2738, 0.8885, 0.6127], ["N", "2i", 0.3972, 0.9246, 0.3407], ["F", "2i", 0.2146, 0.3835, 0.7567], ["F", "2i", 0.2776, 0.414, 0.991], ["F", "2i", 0.406, 0.1845, 0.9382], ["F", "2i", 0.4969, 0.5396, 0.2297]]}}, "notes_on_the_results": {"notes": ["DFT reaches this structure both by itself and after a learned potential has taken the relaxation's first steps. No distortion of lower symmetry was looked for, except any that an order of spins or orbitals brings, so the crystal may be unstable against one.", "Its volume ends 9% smaller than in the measured structure from which it began. The calculation leaves out thermal and zero-point expansion.", "The strongest bonds, judged by their lengths, form separate C₄H₈N₅ and BF₄ groups, and the shortest contact between those is H–F at 1.74 Å. Between atoms other than H it is N–F at 2.75 Å.", "The NH₄F in the mixture lies 11 meV per atom below a measured form, which is in space group P6_3mc (COD 2107259).", "The relaxed crystal is itself among the listed phases, and the Materials Project or the COD lists a sample in its space group.", "No moments survive from a start with parallel spins.", "The band gap is indirect, from a point near k = (−0.07, 0.23, 0.29) to the zone-boundary point k = (0.5, 0, 0). The least direct gap lies at a point near k = (−0.05, 0.07, 0.04). Here k is in the reciprocal axes of the conventional cell."]}, "run_times": {"relaxation_and_ground_state": ["The learned potential PET-MAD, first guess at the structure, which DFT may not use (44 atoms): 23 s on 4 vCPUs (Intel Xeon).", "r²SCAN+rVV10 single point, 2 runs (44 atoms, 24 k-points, spin-polarised): 18 s each on 16 vCPUs (Intel Xeon).", "r²SCAN+rVV10 relaxation, 4 runs (44 atoms): from 14 s (18 k-points, 9 steps) to 22 s (24 k-points, 16 steps) on 16 vCPUs (AMD EPYC), summing to 69 s.", "r²SCAN+rVV10 single point with band energies, 2 runs (44 atoms, 36 k-points): 9 s (bands at 52 k-points) and 12 s (bands at 117 k-points) on 16 vCPUs (AMD EPYC).", "Together these used 35 vCPU-minutes."]}}